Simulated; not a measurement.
{"formula": "NaPd3H2", "space_group": "Cmmm", "property": "electric field gradients and quadrupole couplings", "method": {"name": "r²SCAN", "program": "our DFT code", "known_error": "In our tests on 74 crystals, 83 quadrupole couplings of various elements lay typically 10% from the measured ones, and within 25% four times in five, though small ones can be far off."}, "notes": ["The gradients are for atoms at rest. Vzz is the tensor's principal value of largest size. A coupling is the size of eQVzz/h, for the isotope's tabulated quadrupole moment Q (Stone, IAEA, INDC(NDS)-0833, 2021). A site's number counts its element's sites in the structure's order.", "Our tests had no ²H."], "caution": "Some of these results are doubtful; see the notes after them.", "structure": {"cell": {"a": 5.649, "b": 8.585, "c": 2.819}, "sites": [["Na", "2a", 0, 0, 0], ["Pd", "2b", 0.5, 0, 0], ["Pd", "4f", 0.25, 0.25, 0.5], ["H", "4i", 0, 0.2852, 0]], "relaxed_in": "r²SCAN", "starting_structure": "a calculated one from the Materials Project"}, "values": {"sites": {"Na": {"Vzz_1e21_V_per_m2": 1.58, "asymmetry": 0.08, "Vzz_axis": "along c", "isotope": "23Na", "quadrupole_coupling_size_MHz": 3.98, "highest_NQR_line_MHz": 1.99}, "Pd1": {"Vzz_1e21_V_per_m2": 4.84, "asymmetry": 0.09, "isotope": "105Pd", "quadrupole_coupling_size_MHz": 77.2, "highest_NQR_line_MHz": 23.1}, "Pd2": {"Vzz_1e21_V_per_m2": 7.15, "asymmetry": 0.27, "isotope": "105Pd", "quadrupole_coupling_size_MHz": 114, "highest_NQR_line_MHz": 33.8}, "H": {"Vzz_1e21_V_per_m2": 0.18, "asymmetry": 0.11, "isotope": "2H", "quadrupole_coupling_size_MHz": 0.012, "highest_NQR_line_MHz": 0.01}}}, "ground_state": {"method": "r²SCAN", "program": "our DFT code", "energy_above_hull_meV_per_atom": 17, "magnetic_order": "none"}, "notes_on_the_results": {"notes": ["The gradient at Pd1 and Pd2 is what is left of large parts that cancel. In our repeats of gradients over 0.3 × 10²¹ V/m² that passed our other checks, our DFT code's and VASP's sizes differed by over a quarter at 3 of 36 sites of Pd and 12 of 55 of Pt.", "At Pd1, Pd2 and H, a coarser mesh of k-points may change the gradient by up to a quarter, or by 0.04 × 10²¹ V/m² where it is small."]}, "run_times": {"this_property": ["Our DFT code, r²SCAN single point with electric field gradients (6 atoms, 6,144 k-points): 13 s on 16 vCPUs (AMD EPYC).", "Our DFT code, r²SCAN single point with electric field gradients (6 atoms, 2,662 k-points): 21 s on 4 vCPUs (AMD EPYC).", "Together these used 4.9 vCPU-minutes."]}}